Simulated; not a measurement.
{"formula": "YbFe2O4", "space_group": "R-3m", "property": "relaxed structure and ground state", "method": {"name": "PBE+D3", "program": "dft", "in_general": "The crystal is relaxed with density functional theory in a plane-wave PAW code, using PBE+D3, with spin. That is PBE, a GGA functional, with the D3(BJ) correction for dispersion forces. DFT starts from a learned potential's guess (PET-MAD or PET-OMat) where that lies near the starting structure, and from the starting structure too where the guess goes far. A few collinear magnetic orders are tried wherever a moment survives, and the relaxation keeps the starting symmetry unless such an order lowers it. All this is at 0 K, for perfectly ordered crystals, without zero-point energy, spin–orbit coupling or a Hubbard U.", "caveats": ["The ground state's runs didn't search the filling of the open d or f shell, so a state of lower energy, perhaps with a gap, may have been missed."]}, "notes": ["Yb's 4f electrons are in the valence. Functionals often place such levels poorly, and we haven't tested PBE+D3 on them."], "caution": "Some of these results are doubtful; see the notes after them.", "values": {"volume_Å3_per_atom": 12.25, "density_g_per_cm3": 6.75, "formation_energy_eV_per_atom": -1.871, "band_gap_eV": 0.0, "magnetic_order": "ferrimagnetic", "net_spin_moment_μB_per_formula_unit": 0.49, "largest_atomic_spin_moment_μB": 3.3}, "structure": {"cell": {"a": 3.422, "c": 25.365}, "sites": [["Yb", "3a", 0, 0, 0], ["Fe", "6c", 0, 0, 0.2151], ["O", "6c", 0, 0, 0.1298], ["O", "6c", 0, 0, 0.2893]], "relaxed_in": "PBE+D3", "starting_structure": "a measured one from the Crystallography Open Database", "before_relaxation": {"space_group": "R-3m", "cell": {"a": 3.455, "c": 25.054}, "sites": [["Yb", "3a", 0, 0, 0], ["Fe", "6c", 0, 0, 0.215], ["O", "6c", 0, 0, 0.1292], ["O", "6c", 0, 0, 0.2925]]}}, "measured": ["Measured at an unlisted temperature: a = 3.455 Å and c = 25.054 Å (Kato et al., Zeitschrift für Kristallographie, 1975; COD 9008251). The relaxed volume is 0.7% smaller. In the measured cell, the relaxed fractional coordinates put every atom within 0.08 Å of its measured place."], "notes_on_the_results": {"notes": ["Relaxed YbFe₂O₄: space group R-3m, 7 atoms in the primitive cell, 12.25 Å³ per atom, 6.75 g/cm³", "Neighbours: Yb has 6 O at 2.27 Å [YbO₆ octahedron, angles 82 to 98°]. Fe has 5 O (1 at 1.88, 3 at 2.00 and 1 at 2.16 Å) [FeO₅ trigonal bipyramid]. O1 has 4 Fe (3 at 2.00 and 1 at 2.16 Å). O2 has 1 Fe at 1.88 Å and 3 Yb at 2.27 Å. The shortest Fe–Fe distance is 3.15 Å, Yb–Yb 3.42 Å and Yb–Fe 3.59 Å.", "Formation energy: −1.871 eV per atom, from fcc Yb (space group Fm-3m), ferromagnetic bcc Fe (space group Im-3m) and O₂ molecules.", "D3's coefficients for Fe aren't steady in this crystal. As its lengths go from 85% to 102%, their change moves D3's energy by 53 meV per atom, by the program s-dftd3. In our tests of HSE06+D3, crystals in which it moved by over 8 meV per atom typically came out 2% larger in volume than in r²SCAN+rVV10, and others 3% smaller. So this cell and its energy may be false.", "Magnetism: ferrimagnetic, with a net moment of 0.49 μB per formula unit (μ₀M = 0.067 T). Spins are opposed in 2/3 of the Fe–Fe pairs at 3.15 Å and in 2/3 at 3.42 Å. The moments within atomic spheres, whose radii are about 0.4 of each atom's shortest bond and so grow with it, are Yb 0.46; Fe ±3.30; O2 0.16 and −0.13 μB.", "This is the lowest state found from 16 collinear starts. On the structure relaxed from parallel spins, rougher runs with fewer k-points give the states these energies in meV per Fe, by the share of pairs that are opposed: 1/3 of Fe–Fe at 3.10 Å, 2/3 at 6.26 Å, 2/3 of Yb–Yb at 3.47 Å and 1/3 of Fe–Yb at 3.58 Å, −141; 1/3 of Fe–Fe at 3.10 Å, 2/3 at 6.26 Å, none of Yb–Yb at 3.47 Å and half of Fe–Yb at 3.58 Å, −140; 2/3 of Fe–Fe at 3.10 Å, 1/3 at 6.26 Å, 2/3 of Yb–Yb at 3.47 Å and half of Fe–Yb at 3.58 Å, −132; all of Fe–Fe at 3.10 Å, all at 6.26 Å, none of Yb–Yb at 3.47 Å and half of Fe–Yb at 3.58 Å, −12.0; parallel, 0. The order that ends lowest has 2/3 of Fe–Fe at 3.10 Å, 1/3 at 6.26 Å, none of Yb–Yb at 3.47 Å and half of Fe–Yb at 3.58 Å opposed. With each relaxed and with the full k-points, this state lies 163 meV per Fe below parallel spins. The order that is lowest in the list ends 4.9 meV per Fe above this one. The list leaves out further states, from −128 up.", "This order strains the crystal by up to 0.5% and shifts atoms by up to 0.07 Å, which is averaged out in the structure above. Before that averaging, half of Fe has 5 O at 1.88 to 2.15 Å and half has 5 O at 1.88 to 2.18 Å.", "Band gap (PBE+D3): none, so it is a metal. The density of states at the Fermi level, averaged over about 0.1 eV, is 1.09 per eV per atom. Its spin polarisation is 63%, in favour of the minority spin. It isn't a half-metal: the majority spin has a gap of 0.18 eV, but the Fermi level lies 0.14 eV above it."], "on_the_method": {"caveats": ["D3's coefficients for Fe aren't steady in this crystal. As its lengths go from 85% to 102%, their change moves D3's energy by 53 meV per atom, by the program s-dftd3. In our tests of HSE06+D3, crystals in which it moved by over 8 meV per atom typically came out 2% larger in volume than in r²SCAN+rVV10, and others 3% smaller. So this cell and its energy may be false.", "D3's coefficients change steeply with this crystal's size, which may have given it a false cell, energy, modulus or magnetic order."]}}, "run_times": {"this_calculation": ["PBE+D3 single point, 17 runs: from 2 s (7 atoms, 338 k-points, light settings) to 3.9 min (7 atoms, 338 k-points, spin-polarised, light settings) on 4 vCPUs, summing to 22 min.", "PBE+D3 single point, 6 runs (14 atoms, spin-polarised): from 50 s (196 k-points, light settings) to 5.2 min (588 k-points) on 16 vCPUs (AMD EPYC), summing to 17 min.", "PBE+D3 single point (14 atoms, 588 k-points, spin-polarised): 8.2 min on 32 vCPUs (Intel Xeon).", "PBE+D3 relaxation, 5 runs (spin-polarised): from 27 s (7 atoms, 578 k-points, 7 steps) to 8.2 min (14 atoms, 225 k-points, 8 steps) on 16 vCPUs (AMD EPYC), summing to 18 min.", "PBE+D3 single point, with its SCF unconverged, 2 runs (14 atoms, 196 k-points, spin-polarised, light settings): 2.2 to 12 min each on 4 vCPUs.", "PBE+D3 single point, with its SCF unconverged, 2 runs (14 atoms, 588 k-points, spin-polarised): 69 to 76 s each on 16 vCPUs (AMD EPYC).", "PBE+D3 relaxation, with its SCF unconverged (14 atoms, 225 k-points, spin-polarised): 58 s on 16 vCPUs (Intel Xeon).", "PBE+D3 single point with band energies, 2 runs (14 atoms, 588 k-points, spin-polarised): 7.2 min (bands at 341 k-points) and 7.2 min (bands at 43 k-points) on 16 vCPUs (AMD EPYC).", "s-dftd3, D3 dispersion energies at several volumes (7 atoms): 2 s on 4 vCPUs (AMD EPYC).", "Together these used 21 vCPU-hours."]}}